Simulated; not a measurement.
{"material": "Sc₃FeC₄ on β-Ga₂O₃(100)", "family": "contacts to zinc oxide and gallium oxide", "design": {"semiconductor": "beta-Ga2O3", "face": "(100)", "contact": "Sc3FeC4"}, "method": "Our DFT code. The contact is strained by up to 7% to fit the semiconductor's face, in up to eight orientations. For each, the learned potential PET-MAD searches where the two crystals end and how their outer atoms lie. Cells are ranked by its interface energy plus its energy for straining 1 nm of the contact. The lowest four, of those within 0.4 J/m² of the lowest, are relaxed in r²SCAN with PAW at 480 eV. Each alternates semiconductor and contact, with no vacuum and two interfaces, which are searched separately. Unless the face is polar, its barrier is the mean of the two. The electrostatic potential in the semiconductor's middle places the bulk's HSE06 band edges against r²SCAN's Fermi level, and the result is the mean over the cells. A cell's k-mesh is shifted to leave out the zone's centre and its other high-symmetry points, so that r²SCAN's narrow gap holds the Fermi level back less. VASP supplied the edges' small steps from the k-mesh to the true extrema, and the valence edge's rise by spin–orbit coupling.", "check_against_measurements": {"summary": "This method failed its comparison with measurements on such contacts. Against published electron barriers of 28 contacts on ZnO and β-Ga₂O₃, it was 0.57 eV off (root mean square), and 0.28 eV too low on average. The difference between two contacts was 0.75 eV off, which is worse than the 0.25 eV of predicting none, as it makes barriers vary with the metal far more than measured ones do. Compounds and interface energies are unchecked. That comparison came before the search was made to favour stoichiometric faces, and a rerun of most of its cases was still worse than predicting none. The calculated gaps of ZnO and β-Ga₂O₃ are only 2.50 and 4.19 eV, against a measured 3.35 (as quoted in Allen's thesis, University of Canterbury, 2008) and 4.88 (as quoted by Mock et al., Physical Review B 96, 245205, 2017), so hole barriers are probably too low. So these values are this method's, and aren't known to be a real contact's.", "properties": {}}, "no_result": "1 of its 1 cells gave no result, as their electrons didn't reach self-consistency, their distances or energies were impossible, or their runs were lost.", "run_times": ["structure search with the learned potential PET-MAD, 4 runs (179 to 262 atoms): 933 to 1,592 s each on 16 vCPUs (AMD EPYC).", "r²SCAN relaxation in our DFT code (190 atoms): 4,988 s on 16 vCPUs (Intel Xeon).", "a step, with no result: 6,671 s on 60 vCPUs (Intel Xeon)."]}